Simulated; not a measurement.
{"formula": "Fe2B", "space_group": "I4/mcm", "property": "dilute substitutional solute", "of": {"solute": "Zr", "on_the_site_of": "Fe"}, "method": {"name": "r²SCAN supercell, relaxed in a fixed cell and corrected for its strain", "program": "dft", "known_error": "In pure non-magnetic metals, plain r²SCAN missed 22 measured heats of solution by 0.13 eV on average and up to 0.5, 32 changes of volume by 0.6 Å³ and up to 3.8, with transition metals' the worst, and 18 bindings with a vacancy by 0.07 eV and up to 0.2, and all three heats at saturation were 0.3 to 0.7 eV too high; no compound was checked; no magnet was checked in this functional."}, "notes": ["One atom of Zr took the place of one of Fe in a ferromagnetic supercell of 96 atoms that repeats every 10.2 Å, and the atoms were relaxed in the fixed cell.", "No site between the atoms was calculated. Each relaxation kept its starting symmetry, so a lower form with less would have been missed. Zero-point motion and the entropy of vibrations are left out.", "The remaining notes are on the crystal's structure and ground state.", "r²SCAN can give a metal moments that are too large, or that the real one lacks, and can choose the wrong order."], "caution": "The crystal's structure or ground state is in some doubt; see the notes after the results.", "values": {"replaces": "Fe", "heat_of_solution_from_its_element_eV": 1.26, "chemical_potential_of_the_replaced_atom_for_that_heat_from_its_element_eV": -0.19, "heat_of_solution_at_saturation_eV": 3.17, "change_of_volume_Å3_per_solute_atom": 10.3, "solute_moment_μB": -0.2}, "structure": {"cell": {"a": 5.09, "c": 4.238}, "sites": [["Fe", "8h", 0.1675, 0.6675, 0], ["B", "4a", 0, 0, 0.25]], "relaxed_in": "r²SCAN", "starting_structure": "a measured one from the Crystallography Open Database"}, "ground_state": {"method": "r²SCAN", "program": "dft", "energy_above_hull_meV_per_atom": 0, "magnetic_order": "ferromagnetic"}, "notes_on_the_results": {"notes": ["Its heat of solution on Fe is 1.26 eV, counted from ω-Zr (space group P6/mmm, lower in r²SCAN than its usual form). That is for the growth of the host that favours the solute most, with a chemical potential, counted from the element at 0 K, of −0.19 eV for Fe, in equilibrium with solid Fe₃B₂ from OQMD. At saturation the heat on Fe is 3.17 eV, with chemical potentials, counted from the elements at 0 K, of −1.73 eV for Zr and 0.00 eV for Fe, in equilibrium with elemental Fe and solid ZrB₂ from the Materials Project. The higher that is, the less dissolves there. The other elements' sites weren't calculated, and may be cheaper.", "Relaxing moves the nearest atoms: 4 B by 0.20 Å outwards on average; 3 Fe by 0.11 Å outwards on average. By the cell's stress and the host's bulk modulus, each atom of Zr would swell the crystal by 10.3 Å³, or 112% of a mean atom's volume. For the fixed cell's strain, 0.06 eV has been taken off its energy there. For so large a misfit, larger cells changed the heats by up to 0.2 eV in our tests. The Zr has a moment of 0.25 μB, against the host's. It changes the crystal's net moment by −5.05 μB.", "The remaining notes are on the crystal's structure and ground state.", "Learned potentials relaxed some other structures of this formula and put them higher, and DFT didn't calculate them, so one may still be lower."]}, "run_times": {"this_property": ["Choice of a supercell: 2 s on 16 vCPUs (Intel Xeon).", "r²SCAN single point, 5 runs (spin-polarised): from 48 s (6 atoms, 3,200 k-points) to 1.8 min (96 atoms, 16 k-points) on 16 vCPUs, summing to 6.1 min.", "r²SCAN single point (96 atoms, 200 k-points, spin-polarised): 8.0 min on 32 vCPUs (AMD EPYC).", "r²SCAN relaxation in a fixed cell, 2 runs (96 atoms, 16 k-points, spin-polarised): 1.9 min (4 steps) and 3.0 min (6 steps) on 16 vCPUs (AMD EPYC).", "Together these used 7.2 vCPU-hours.", "Its runs, timed or not, include those on the perfect crystal, but not any shared ones behind its elements' energies and its competing phases."]}}